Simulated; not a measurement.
{"formula": "CuHg2GaSe4", "space_group": "I-42m", "property": "surface energy and work function", "of": {"face": "(1 0 1)", "termination": "half a plane of Cu, with Se at 0.73 Å beneath it as cut"}, "method": {"name": "r²SCAN+rVV10 on a slab", "program": "dft", "known_error": "In our r²SCAN tests, work functions were 0.2 eV too low on average and up to 0.7 (37 faces of 16 crystals), and five elements' mean surface energies within 21% of measurement; compounds' are untested."}, "notes": ["The surface stress is rough: in our test on one face of a metal, it went from 0.8 to 1.9 N/m with the mesh and the thickness.", "The cut leaves half of one plane on each side, and a face that ends in a whole plane can have very different values.", "The cut breaks 5.2 Cu–Se (2.41 Å) and 5.2 Hg–Se (2.65 Å) bonds per nm², for the two new faces together.", "The slab is bare and stoichiometric. A learned potential (PET-OMat) chose its cut and starting positions, from which r²SCAN+rVV10 relaxed it. A reconstruction may have been missed, and no other thickness was tried.", "The values leave out spin–orbit coupling.", "The remaining notes are on the crystal's structure and ground state.", "r²SCAN+rVV10 puts Cu's and Ag's filled d levels too high, so such a compound's gap is typically 0.6 to 1.1 eV too narrow, and can close."], "caution": "Some of these results are doubtful; see the notes after them.", "values": {"surface_energy_J_per_m2": 0.41, "work_function_eV": null, "tensile_surface_stress_averaged_over_directions_N_per_m": 0.0, "outer_atoms_move_out_from_slab_middle_A": {"Cu": -1.14}}, "structure": {"cell": {"a": 5.789, "c": 11.952}, "sites": [["Cu", "2a", 0, 0, 0], ["Hg", "4d", 0, 0.5, 0.25], ["Ga", "2b", 0, 0, 0.5], ["Se", "8i", 0.2486, 0.2486, 0.1085]], "relaxed_in": "r²SCAN+rVV10", "starting_structure": "a calculated one, made by putting other elements into a structure from the Materials Project or the Crystallography Open Database and relaxing it with the learned potential PET-OMat", "slab": {"atoms": 48, "thickness_A": 15.6, "surface_cell": {"a": 5.79, "b": 13.28, "gamma": 90.0}}}, "ground_state": {"method": "r²SCAN+rVV10", "program": "dft", "energy_above_hull_meV_per_atom": 24, "magnetic_order": "none"}, "notes_on_the_results": {"notes": ["The crystal has next to no gap, but the slab has one of 0.58 eV, and its Fermi level is taken at the middle of that. So its levels are unreliable, and aren't given as values.", "Relaxing moves Cu atoms by up to 1.2 Å, so the values are of a face that has rearranged, and may no longer end as it was cut."]}, "run_times": {"this_property": ["The learned potential PET-OMat, first guess at the structure, which DFT may not use (8 atoms): 10 s on 4 vCPUs (Intel Xeon).", "The learned potential PET-OMat, screening and relaxations of candidate slabs, 3 runs (at most 112 atoms): from 24 s (1 face) to 5.1 min (13 faces) on 16 vCPUs, summing to 6.6 min.", "r²SCAN+rVV10 relaxation in a fixed cell (24 atoms, 49 k-points, cell with vacuum, 4 steps): 43 s on 16 vCPUs (AMD EPYC).", "r²SCAN+rVV10 single point, 3 runs: from 2.0 min (8 atoms, 1,024 k-points) to 2.4 min (8 atoms, 1,100 k-points) on 4 vCPUs (Intel Xeon), summing to 6.7 min.", "r²SCAN+rVV10 single point (16 atoms, 650 k-points): 81 s on 16 vCPUs (AMD EPYC).", "r²SCAN+rVV10 single point with band energies (24 atoms, 100 k-points, bands at 28 k-points, cell with vacuum): 89 s on 16 vCPUs (AMD EPYC).", "r²SCAN+rVV10 relaxation in a fixed cell, 3 runs (cell with vacuum): from 78 s (24 atoms, 25 k-points, 6 steps) to 4.7 min (48 atoms, 21 k-points, 7 steps) on 16 vCPUs (Intel Xeon), summing to 7.8 min.", "r²SCAN+rVV10 single point, 3 runs (cell with vacuum): from 84 s (24 atoms, 64 k-points) to 4.7 min (48 atoms, 50 k-points) on 16 vCPUs (Intel Xeon), summing to 8.0 min.", "r²SCAN+rVV10 single point with band energies, 3 runs (cell with vacuum): from 1.8 min (24 atoms, 64 k-points, bands at 20 k-points) to 6.4 min (48 atoms, 50 k-points, bands at 18 k-points) on 16 vCPUs (Intel Xeon), summing to 10 min.", "Together these used 10 vCPU-hours.", "These runs were for 4 cuts of its faces together."]}}